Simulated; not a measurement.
{"formula": "BaSrScO4", "space_group": "I4mm", "property": "relaxed structure and formation energy", "method": {"name": "r²SCAN", "program": "dft", "known_error": "On oxides and halides in our tests, it missed measured formation enthalpies by 0.07 eV per atom and volumes by 1% on average. Its competing phases and elements may have used any of our builds. Put on one zero, their energies agreed within 0.13 meV per atom in nine of ten, but about one magnetic run in fifty ended in another state."}, "notes": ["A learned potential took the relaxation's first steps, and DFT finished it. No distortion of lower symmetry was looked for, except any that an order of spins or orbitals brings, so the crystal may be unstable against one.", "The hull is built from a list of measured and predicted phases of these elements, in the same method. Most of those were relaxed by a learned potential and then loosely by DFT, which in a few left the potential's cell as it was.", "In our tests the cohesive energies of 22 transition metals missed by 0.4 eV per atom on average, and a compound carries its elements' errors in proportion.", "The states at the Fermi level are averaged over about 0.1 eV.", "A label such as O1 counts that element's sites, in the structure's order.", "The formation energy is relative to bcc Ba, fcc Sr (ferromagnetic in r²SCAN, unlike the real metal; the moments lower that metal by about 8 meV per Sr atom), hcp Sc (ferromagnetic in r²SCAN, unlike the real metal; the moments lower that metal by about 40 meV per Sc atom) and O₂ molecules.", "Our list of phases has no other structure of this formula, so none was compared.", "r²SCAN can give a metal moments that are too large, or that the real one lacks, and can choose the wrong order."], "caution": "Some of these results are doubtful; see the notes after them.", "structure": {"cell": {"a": 4.127, "c": 12.985}, "sites": [["Ba", "2a", 0, 0, 0], ["Sr", "2a", 0, 0, 0.2822], ["Sc", "2a", 0, 0, 0.645], ["O", "2a", 0, 0, 0.4796], ["O", "2a", 0, 0, 0.8064], ["O", "4b", 0, 0.5, 0.1502]], "relaxed_in": "r²SCAN", "before_relaxation": {"source": "a calculated one from the Alexandria database", "space_group": "I4mm", "cell": {"a": 4.162, "c": 13.151}, "sites": [["Ba", "2a", 0, 0, 0], ["Sr", "2a", 0, 0, 0.2826], ["Sc", "2a", 0, 0, 0.6457], ["O", "2a", 0, 0, 0.4793], ["O", "2a", 0, 0, 0.8058], ["O", "4b", 0, 0.5, 0.1502]]}}, "values": {"formation_energy_eV_per_atom": -2.998, "energy_above_hull_meV_per_atom": 107, "cohesive_energy_eV_per_atom": 5.74, "band_gap_eV": 0.0, "states_at_fermi_level_per_eV_per_atom": 0.52, "unenhanced_sommerfeld_coefficient_mJ_per_K2_per_mol_of_atoms": 1.22, "density_g_per_cm3": 5.01, "volume_Å3_per_atom": 15.8, "magnetic_order": "ferromagnetic", "kind_of_order_is_decided_in_this_method": true, "net_moment_μB_per_formula_unit": 1.0, "dimensions_of_bonding": 3, "is_polar": true, "nearest_neighbours_Å": {"Sc–O": 2.06, "Ba–O": 2.51, "Sr–O": 2.56}, "neighbours": {"Ba": "9 O (1 at 2.51, 4 at 2.84 and 4 at 2.93 Å)", "Sr": "9 O (1 at 2.56, 4 at 2.68 and 4 at 2.94 Å)", "Sc": "6 O (4 at 2.06, 1 at 2.10 and 1 at 2.15 Å) [ScO₆ octahedron]", "O1": "1 Sc at 2.15 Å, 1 Sr at 2.56 Å and 4 Ba at 2.93 Å", "O2": "1 Sc at 2.10 Å, 1 Ba at 2.51 Å and 4 Sr at 2.94 Å", "O3": "2 Sc at 2.06 Å (176° apart), 2 Sr at 2.68 Å and 2 Ba at 2.84 Å"}, "shortest_distances_of_other_pairs_Å": {"Sr–Sc": 3.42, "Ba–Sc": 3.47, "Ba–Sr": 3.66}, "lowest_mixture_of_other_formulas": [{"formula": "Ba3Sc4O9", "space_group": "R-3", "share_of_atoms": 0.381, "formation_energy_eV_per_atom": -3.522, "structure_is_by_analogy": true}, {"formula": "SrO", "space_group": "Fm-3m", "share_of_atoms": 0.238, "formation_energy_eV_per_atom": -2.976, "structure_is_from": "the Materials Project"}, {"formula": "BaO2", "space_group": "I4/mmm", "share_of_atoms": 0.214, "formation_energy_eV_per_atom": -2.087, "structure_is_from": "the Materials Project"}, {"formula": "SrSc2O4", "space_group": "Pnma", "share_of_atoms": 0.167, "formation_energy_eV_per_atom": -3.647, "structure_is_from": "the Materials Project"}], "energy_above_that_mixture_meV_per_atom": 107}, "notes_on_the_results": {"notes": ["Through its 9 O, Ba shares faces with 4 Ba, 1 Sr and 4 Sc, edges with 4 Sr, and corners with 4 Ba, 4 Sr and 1 Sc. Through its 9 O, Sr shares faces with 1 Ba, 4 Sr and 4 Sc, edges with 4 Ba, and corners with 4 Ba, 4 Sr and 1 Sc. Through its 6 O, Sc shares faces with 4 Ba and 4 Sr, and corners with 1 Ba, 1 Sr and 4 Sc (Sc–O–Sc 176°).", "The crystal's carriers and moments are those of holes in its anions' p bands. A functional without exact exchange spreads such holes too far, and so can a hybrid on the same symmetric structure. A real crystal would probably trap them, on single anions or in bonds between two, and not be a magnetic metal."]}, "run_times": {"relaxation_and_ground_state": ["The learned potential PET-MAD, first guess at the structure, which DFT may not use (7 atoms): 14 s on 4 vCPUs (AMD EPYC).", "r²SCAN single point, 16 runs: from 6 s (7 atoms, 100 k-points, spin-polarised) to 41 s (7 atoms, 800 k-points, spin-polarised) on 4 vCPUs, summing to 4.2 min.", "r²SCAN single point, 4 runs (14 atoms, spin-polarised): from 9 s (392 k-points) to 33 s (128 k-points, light settings) on 16 vCPUs, summing to 80 s.", "r²SCAN relaxation (7 atoms, 400 k-points, spin-polarised, 5 steps): 10 s on 16 vCPUs (AMD EPYC).", "r²SCAN single point (14 atoms, 128 k-points, spin-polarised, light settings): 25 s on 16 vCPUs (Intel Xeon).", "r²SCAN single point with band energies (7 atoms, 784 k-points, bands at 184 k-points, spin-polarised): 11 s on 16 vCPUs (AMD EPYC).", "r²SCAN single point with band energies (7 atoms, 784 k-points, bands at 10 k-points, spin-polarised): 23 s on 4 vCPUs (Intel Xeon).", "Together these used 53 vCPU-minutes."]}}